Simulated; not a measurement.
{"formula": "Sn2Sb2Te5", "space_group": "P-3m1", "property": "orbital make-up of the electronic states", "method": {"name": "r²SCAN+rVV10, with Löwdin's projections of the states", "program": "our DFT code", "known_error": "In our tests on 61 crystals, our DFT code and VASP agreed within 0.05 eV on a centre and 1 point on a share nine times in ten, but another choice of orbitals often changes a share by 10 to 60% of itself, and typically moves a centre by 0.1 eV, or by 0.3 for an early metal's d and 0.7 for a metal's p."}, "notes": ["Our DFT code projects the states on free atoms' orbitals, made orthogonal by Löwdin's method, and our own script averages over energy, so counts and shares are approximate.", "A shell's centre is the mean energy of the middle 80% of its filled states, over all its element's atoms, and its marks are the means around their 10% and 90% points. Its count includes its share of the bonds, so a formally empty shell has one too.", "Energies are from the Fermi level, and states are counted down to −17 eV. A shell may have gaps between its marks, so its centre is a mean and needn't be a level. Weight in a distant band can pull a mark far out, and the centre too.", "Densities of states are of both spins, and are converged to about 5%, except beside narrow peaks and in dips. Those at the Fermi level are averaged over about 0.1 eV, so beside a steep edge they take in its tail.", "The rest of the states lies in shells that aren't named, such as most elements' outer s, or in no orbital, as between the atoms.", "These states are calculated without spin–orbit coupling, which would split Sb 5p, Sn 5p and Te 5p."], "caution": "The crystal's structure or ground state is in some doubt; see the notes after the results.", "values": {"filled_shells": {"Sn 5s": {"electrons_per_atom": 1.8, "centre_eV": -6.53, "lower_mark_eV": -10.0, "upper_mark_eV": -1.2}, "Sn 5p": {"electrons_per_atom": 2.1, "centre_eV": null, "lower_mark_eV": null, "upper_mark_eV": -1.3}, "Sb 5s": {"electrons_per_atom": 1.9, "centre_eV": -9.42, "lower_mark_eV": -12.9, "upper_mark_eV": -2.7}, "Sb 5p": {"electrons_per_atom": 2.8, "centre_eV": -4.19, "lower_mark_eV": null, "upper_mark_eV": -1.6}, "Te 5s": {"electrons_per_atom": 1.8, "centre_eV": -11.61, "lower_mark_eV": -12.9, "upper_mark_eV": -7.1}, "Te 5p": {"electrons_per_atom": 4.2, "centre_eV": -3.15, "lower_mark_eV": -6.5, "upper_mark_eV": -1.2}}, "states_at_the_fermi_level_per_eV_per_atom": 0.072, "mean_states_per_eV_per_atom_in_ranges_from_the_fermi_level": {"−1.5 to 0 eV": 0.37, "−0.3 to 0 eV": 0.11, "0 to 0.3 eV": 0.082, "0 to 1.5 eV": 0.48}, "shares_at_the_fermi_level_percent": {"Sb 5p": 43, "Te 5p": 35, "Sn 5p": 8, "Sn 5s": 5, "Te 5s": 4, "Sb 5s": 1, "the rest": 3}, "states_at_the_fermi_level_per_eV_per_atom_of_its_element": {"Sn 5s": 0.017, "Sn 5p": 0.024, "Sb 5s": 0.003, "Sb 5p": 0.14, "Te 5s": 0.006, "Te 5p": 0.046}}, "structure": {"cell": {"a": 4.338, "c": 18.012}, "sites": [["Sn", "2c", 0, 0, 0.3293], ["Sb", "2d", "1/3", "2/3", 0.1075], ["Te", "1a", 0, 0, 0], ["Te", "2d", "1/3", "2/3", 0.4164], ["Te", "2d", "1/3", "2/3", 0.7983]], "relaxed_in": "r²SCAN+rVV10", "starting_structure": "a calculated one from the Alexandria database"}, "ground_state": {"method": "r²SCAN+rVV10", "program": "our DFT code", "energy_above_hull_meV_per_atom": 16, "magnetic_order": "none"}, "notes_on_the_results": {"notes": ["Part of Sn 5p lies far down, among the s bands, which pull its lower mark down to −10.8 eV, and can pull its centre too, which comes out at −3.80 eV, so neither is given as a value.", "Part of Sb 5p lies far down, among the s bands, which pull its lower mark down to −9.4 eV, so that isn't given as a value.", "Within 1.5 eV of the Fermi level the density of states, per eV and atom and averaged over about 0.1 eV, is highest (0.95) at +0.75 eV. It stays above half of that from +0.43 to +1.23 eV. Within 1.5 eV of the Fermi level it is lowest (0.059) at +0.05 eV.", "The remaining notes are on the crystal's structure and ground state.", "The ground state's bands, in r²SCAN+rVV10, touch or overlap only slightly, and that functional can close a real gap.", "Spin–orbit coupling takes the ground state's density of states at the Fermi level from 0.07 to 0.03 per eV per atom."]}, "run_times": {"this_property": ["Our DFT code, r²SCAN+rVV10 single point with density of states (9 atoms, 300 k-points, 1,296-point k-mesh for the density of states): 26 s on 16 vCPUs (AMD EPYC)."]}}